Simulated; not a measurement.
{"formula": "Mg3ZnGa3", "space_group": "C2/m", "property": "Bader charges", "method": {"name": "r²SCAN, with Bader's analysis of the density", "program": "our DFT code", "known_error": "In our tests on over 100 crystals, our DFT code's and VASP's mean charges of an element differed by 0.01 e in the median, and by about 0.3 e at most, in perchlorates, where our DFT code's match a calculation with all the electrons."}, "notes": ["Sites are numbered by element in the order of the structure's list, and are given only where an element's atoms differ by 0.05 e or more.", "A Bader charge is not an oxidation state: in a salt it's usually smaller, and in an alloy it also counts how the atoms share the space.", "Our own script averages the atoms' charges, and gives any maximum of the density on a bond between two like atoms of a non-metal or metalloid to those atoms.", "Electrons between the atoms, as in an electride, count as an atom's unless the density has a maximum there."], "values": {"mean_charges_e": {"Mg": 1.54, "Zn": -0.78, "Ga": -1.28}, "charges_of_unlike_sites_e": {"Ga1": -0.71, "Ga2": -1.53, "Ga3": -1.61}, "mean_basin_volumes_Å3": {"Mg": 7.3, "Zn": 21.9, "Ga": 29.6}}, "structure": {"cell": {"a": 9.743, "b": 4.146, "c": 13.777, "beta": 107.99}, "sites": [["Mg", "4i", 0.0215, 0, 0.3737], ["Mg", "4i", 0.1063, 0, 0.9245], ["Mg", "4i", 0.2334, 0, 0.2264], ["Zn", "4i", 0.2669, 0, 0.6172], ["Ga", "4i", 0.3642, 0, 0.4559], ["Ga", "4i", 0.3878, 0, 0.9233], ["Ga", "4i", 0.4836, 0, 0.7728]], "relaxed_in": "r²SCAN", "starting_structure": "a calculated one from the Alexandria database"}, "ground_state": {"method": "r²SCAN", "program": "our DFT code", "energy_above_hull_meV_per_atom": 26, "magnetic_order": "none"}, "run_times": {"this_property": ["Our DFT code, r²SCAN single point with Bader charges (14 atoms, 400 k-points): 23 s on 16 vCPUs (AMD EPYC)."]}}